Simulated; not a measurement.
{"formula": "Zr2ZnSb", "space_group": "P2_1/m", "property": "Mössbauer parameters", "of": {"nucleus": "121Sb"}, "method": {"name": "r²SCAN", "program": "dft", "known_error": "In our tests its isomer shifts missed 16 measured ones by 0.5 mm/s on average, and its quadrupole couplings missed 83 measured ones of various elements, three of them Sb's, by 10% in the median."}, "notes": ["The parameters are for atoms at rest. Velocities are for the γ ray of 37.13 keV. The coupling is eQVzz, for the ground level's tabulated quadrupole moment Q of −543 mb (Stone, IAEA, INDC(NDS)-0833, 2021).", "The isomer shift is against InSb, from the density at the nucleus by a straight line that is fitted to the measured shifts of 16 sites. In our tests that line put InSb itself at +0.47 mm/s, and not at zero. How well it ranks similar crystals hasn't been tested.", "Spin–orbit coupling is left out, which can move the gradients at and beside Sb. In our tests it moved some heavy elements' by next to nothing, and Bi's in Bi₂Se₃ by over half."], "values": {"sites": {"Sb": {"isomer_shift_mm_per_s": 2.19, "quadrupole_coupling_mm_per_s": 2.28, "Vzz_1e21_V_per_m2": -5.21, "asymmetry": 0.39, "Vzz_axis": "along c"}}}, "structure": {"cell": {"a": 5.628, "b": 3.976, "c": 7.919, "beta": 110.63}, "sites": [["Zr", "2e", 0.2007, 0.25, 0.4333], ["Zr", "2e", 0.2159, 0.25, 0.9221], ["Zn", "2e", 0.6831, 0.25, 0.2949], ["Sb", "2e", 0.6613, 0.25, 0.7881]], "relaxed_in": "r²SCAN", "starting_structure": "a calculated one from the Alexandria database"}, "ground_state": {"method": "r²SCAN", "program": "dft", "energy_above_hull_meV_per_atom": 85, "magnetic_order": "none"}, "notes_on_the_results": {"notes": ["By Löwdin's projections, Sb's valence shell holds 1.52 s and 3.91 p electrons, of which the p orbital along the axis of Vzz holds 1.30 electrons, and the two across it 1.30 each on average. These counts move charge from anions to cations, so they compare only between sites with like neighbours, and to about 0.03 electron. In our tests an imbalance of under 0.2 electron followed the gradient poorly. In a few test crystals an s electron was worth about −19 mm/s of shift, and a p electron +1."]}, "run_times": {"this_property": ["r²SCAN single point with electric field gradients, 2 runs (8 atoms): 15 s (1,080 k-points) and 29 s (2,376 k-points) on 16 vCPUs (Intel Xeon).", "r²SCAN single point (8 atoms, 560 k-points): 20 s on 16 vCPUs (Intel Xeon).", "Together these used 17 vCPU-minutes."]}}